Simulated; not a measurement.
{"molecule": "TiCl2(OH)2", "what": "How dichlorodihydroxotitanium ionises, takes up an electron and breaks into ions, in the gas", "formula": "H2Cl2O2Ti", "ligands": {"OH": "hydroxo"}, "about": "Each species is calculated as one molecule in vacuum, in its lowest form found. Molecules are chosen to fill series, and some have never been made.", "series": ["The ions of MCl2(OH)2, in the gas", "The ions of Ti(OH)2X2, in the gas", "The ions of TiCl2X2, in the gas", "The ions of TiClₙ(OH)2, in the gas", "The ions of TiCl₄₋ₙ(OH)ₙ, in the gas", "The ions of TiCl2(OH)ₙ, in the gas", "Ions by the loss of Cl from MCl2(OH)2, in the gas", "Ions by the loss of X from Ti(OH)2X2, in the gas", "Ions by the loss of Cl from TiCl2X2, in the gas", "Ions by the loss of Cl from TiCl₄₋ₙ(OH)ₙ, in the gas", "Ions by the loss of Cl from TiCl2(OH)ₙ, in the gas", "Ions by the loss of OH from MCl2(OH)2, in the gas", "Ions by the loss of OH from Ti(OH)2X2, in the gas", "Ions by the loss of X from TiCl2X2, in the gas", "Ions by the loss of OH from TiClₙ(OH)2, in the gas", "Ions by the loss of OH from TiCl₄₋ₙ(OH)ₙ, in the gas"], "method": {"program": "PySCF 2.15.1, with density fitting. Our own code converges most of its orbitals, by direct minimisation, moves the atoms, and does some of its sums in a faster order.", "structures": "Relaxed in ωB97X-D3(BJ) and def2-TZVP (def2-SVP on C and H past 12 atoms), with core potentials beyond Kr, and with diffuse s and p functions for an anion. Differences of its forces gave the harmonic vibrations. Hirshfeld's charges and spins rest on spherical, spin-restricted Hartree–Fock atoms in their ground configurations, with fractional fillings.", "search": "A neutral's shapes, conformers and spins were searched with the learned potential OrbMol-v2, and then with DFT. Each ion was relaxed in its likely spins, first in def2-SVP, from the neutral's structure, from forms that the potential proposed and, with up to 8 atoms, from stretched and bent ones. It's the lowest form that any start reached, even if its bonds changed. Other isomers weren't searched for, and may lie lower.", "energies": "Differences of single points on those structures, with all electrons and scalar relativity (X2C), in x2c-TZVPPall with diffuse s, p and d functions (on H, x2c-TZVPall with a diffuse s). Each electronic state is the lowest found in ωB97X-D3(BJ), and the other methods start from it. Open shells are unrestricted, and so is a singlet where that was found to lower it. The main method is ωB97M-V, whose VV10 term is added after convergence, and B2GP-PLYP is a double hybrid. Each species has the spin that is lowest in ωB97M-V, unless all three other functionals put another lower. PBE0, and r²SCAN more so, tend to spread a hole or an extra electron too widely, which makes such ions too stable. An anion counts only if it holds its electron, in ωB97M-V and at its own structure, since the energy of one that doesn't depends on the basis.", "CCSD(T)": "On BHandHLYP's determinant of the same state, in x2c-QZVPPall with diffuse s to f functions (on H, x2c-TZVPPall with diffuse s and p). The empty orbitals are cut to the natural ones with fillings over about 10⁻⁴, and MP2 adds the rest. The valence is correlated, with the outer core of groups 1 to 12 and the filled d shell of groups 13 and 14. It isn't extrapolated to a complete basis.", "shared_terms": "Every method's value includes the same spin–orbit shift, from two-component X2C with Boettger's screening, in a split-valence basis, with 30% exact and 70% non-collinear Slater exchange, whose spin part is scaled where a transition metal's spin would otherwise change. In tests that scaling itself lowered a state by up to 0.14 eV (2% of an ionisation energy), and which states had it isn't recorded. The shift can also miss much of a degenerate level's lowering, which matters most in small radicals of heavy metals. Adiabatic values and thresholds are for 0 K, with the same unscaled zero-point energies. Vertical ones have none. An affinity is positive where the anion lies below the neutral.", "neutrals_whose_search_was_refined_in_PBE0-D3(BJ)_in_dft": ["TiCl2(OH)2", "TiCl(OH)2", "TiCl2(OH)", "OH"]}, "checks_against_measurements": ["On 24 measured vertical ionisation energies of transition metals' compounds (d⁰ and d¹⁰ halides and oxides, metallocenes and two carbonyls), ωB97M-V is off by a mean of 0.22 eV (2.3%), which passes the limit of 5% that was set beforehand, as do its trends. It had no case like this one, so this counts as unchecked.", "On 23 measured adiabatic ionisation energies of transition metals' compounds (small oxides, carbonyls, Cp compounds and three monofluorides), ωB97M-V is off by a mean of 0.22 eV (2.9%), which passes the limit of 5% that was set beforehand, as do its trends. It had no case like this one, so this counts as unchecked.", "On 36 measured adiabatic electron affinities of transition metals' compounds (mostly oxides and carbonyls, with only two halides), ωB97M-V is off by a mean of 0.20 eV (9.8%), which passes the limit of 12% that was set beforehand, as do its trends. It had no case like this one, so this counts as unchecked.", "On 14 measured vertical detachment energies (two thirds of them of metal halides' closed-shell anions), ωB97M-V is off by a mean of 0.13 eV (2.7%), but that is too few to judge. It gave no value for 1 more. Its mean signed error is -2.0%, and its largest is 0.22 eV. Its differences between related molecules are 17% off, and 5 of the 5 that are clearly not zero have the right sign. The other methods' mean errors are PBE0-D3(BJ) 11.1% on 14, r²SCAN-D4 15.0% on 14, B2GP-PLYP-D3(BJ) 5.4% on 14, CCSD(T) 1.2% on 14.", "On 16 measured thresholds of dissociative ionisation (of halomethanes, three hydrides and three carbonyls), ωB97M-V is off by a mean of 0.25 eV (2.1%), which passes the limit of 3% that was set beforehand, as do its trends. It had no case like this one, so this counts as unchecked.", "Vertical affinities and the other thresholds have no check of their own."], "check_of_the_search": "120 of these molecules, of up to 25 atoms, were drawn at random and calculated again from other starts, with twice the search. Of 63 main-group ones, 59 kept their ionisation energies and adiabatic affinity within 0.05 eV (about 0.5% of an ionisation energy), and in 1 a value changed by over 0.2 eV or only one search found the ion. Of 57 with a transition metal, 54 kept their ionisation energies and adiabatic affinity within 0.05 eV (about 0.5% of an ionisation energy), and in none a value changed by over 0.2 eV or only one search found the ion.", "check_in_a_second_code": "Psi4 1.11 repeated ωB97M-V's single points for 56 small molecules drawn at random, from its own first guess and with no search for the electronic state. Of 99 adiabatic ionisation energies and affinities, 88 agree within 0.02 eV (about 0.2% of an ionisation energy, or 1% of an affinity), and 9 differ by over 0.1 eV. In 8 of those Psi4's total energies are the higher, as they would be if it stopped in a higher state. The median difference is 0.3 meV. ", "doubts": ["Some of these results are doubtful; see the notes after them."], "ionisation": {"vertical_ionisation_energy": {"eV": {"ωB97M-V": 11.29, "PBE0-D3(BJ)": 10.97, "r²SCAN-D4": 10.75, "B2GP-PLYP-D3(BJ)": 11.17, "CCSD(T)": 11.29}, "agreement": "They agree on its sign, and span 0.54 eV (5% of ωB97M-V's).", "of_which_eV": {"spin–orbit": -0.01}}, "adiabatic_ionisation_energy": {"eV": {"ωB97M-V": 10.54, "PBE0-D3(BJ)": 10.39, "r²SCAN-D4": 10.38, "B2GP-PLYP-D3(BJ)": 10.52, "CCSD(T)": 10.63}, "agreement": "They agree on its sign, and span 0.25 eV (2% of ωB97M-V's).", "of_which_eV": {"zero-point": 0.01, "spin–orbit": 0.0}}, "the_ion's_relaxation_from_the_neutral's_structure_in_ωB97M-V_eV": -0.77, "the_orbital_that_is_emptied_in_ωB97M-V": {"percent_on": {"Cl 3p": 93, "O 2p": 6}, "rms_radius_Å": 2.1, "without_that_electron_it_is_a": "doublet"}}, "attachment": {"vertical_electron_affinity": {"eV": {"ωB97M-V": 1.23, "PBE0-D3(BJ)": 1.07, "r²SCAN-D4": 0.74, "B2GP-PLYP-D3(BJ)": 0.95, "CCSD(T)": 1.04}, "agreement": "They agree on its sign, and span 0.49 eV (40% of ωB97M-V's).", "of_which_eV": {"spin–orbit": 0.0}}, "adiabatic_electron_affinity": {"eV": {"ωB97M-V": 2.02, "PBE0-D3(BJ)": 1.79, "r²SCAN-D4": 1.44, "B2GP-PLYP-D3(BJ)": 1.71, "CCSD(T)": 1.76}, "agreement": "They agree on its sign, and span 0.58 eV (29% of ωB97M-V's).", "of_which_eV": {"zero-point": 0.02, "spin–orbit": 0.0}}, "anion's_vertical_detachment_energy": {"eV": {"ωB97M-V": 2.68, "PBE0-D3(BJ)": 2.44, "r²SCAN-D4": 1.97, "B2GP-PLYP-D3(BJ)": 2.32, "CCSD(T)": 2.41}, "agreement": "They agree on its sign, and span 0.71 eV (26% of ωB97M-V's).", "of_which_eV": {"spin–orbit": 0.0}}, "the_ion's_relaxation_from_the_neutral's_structure_in_ωB97M-V_eV": -0.77, "the_extra_electron's_orbital_in_the_relaxed_anion_in_ωB97M-V": {"percent_on": {"Ti 3d": 76, "Cl 3p": 12, "beyond the free atoms' filled and partly filled shells": 9}, "rms_radius_Å": 1.3, "without_that_electron_it_is_a": "singlet"}}, "breaking": {"a_threshold_is": "The least energy that an electron has to bring, for two parts at rest in their lowest forms. An ion can appear later than that, since no barrier or rate of breaking is calculated, and attachment happens only at the molecule's resonances, which aren't calculated either. A negative threshold means that the step gives out energy. To break a bond into neutrals or an ion pair, an electron usually has to excite the molecule first, which can take several eV more than the energy given. Only the breaks that are listed were calculated, and another, such as one within a ligand or the loss of H2 or HX, may need less.", "breaks": [{"parts": [{"species": "TiCl(OH)2", "name": "chlorodihydroxotitanium", "spins": {"TiCl(OH)2": "doublet", "TiCl(OH)2⁺": "singlet", "TiCl(OH)2⁻": "triplet"}, "in_ωB97M-V_eV": {"adiabatic ionisation energy": 8.09, "adiabatic electron affinity": 0.67}}, {"species": "Cl", "name": "chlorine atom", "spins": {"Cl": "doublet", "Cl⁺": "triplet", "Cl⁻": "singlet"}, "in_ωB97M-V_eV": {"adiabatic ionisation energy": 12.99, "adiabatic electron affinity": 3.59}}], "thresholds": [{"bond dissociation energy at 0 K": "TiCl2(OH)2 → TiCl(OH)2 + Cl", "eV": {"ωB97M-V": 3.87, "PBE0-D3(BJ)": 4.01, "r²SCAN-D4": 4.36, "B2GP-PLYP-D3(BJ)": 4.11, "CCSD(T)": 4.09}, "agreement": "They agree on its sign, and span 0.49 eV (13% of ωB97M-V's).", "of_which_eV": {"zero-point": -0.06, "spin–orbit": -0.04}}, {"dissociative ionisation": "e⁻ + TiCl2(OH)2 → TiCl(OH)2⁺ + Cl + 2 e⁻", "eV": {"ωB97M-V": 11.96, "PBE0-D3(BJ)": 11.96, "r²SCAN-D4": 12.04, "B2GP-PLYP-D3(BJ)": 11.96, "CCSD(T)": 12.02}, "agreement": "They agree on its sign, and span 0.08 eV (1% of ωB97M-V's).", "of_which_eV": {"zero-point": -0.03, "spin–orbit": -0.04}, "dissociation_energy_of_TiCl2(OH)2⁺_into_these_in_ωB97M-V_eV": 1.42}, {"dissociative ionisation": "e⁻ + TiCl2(OH)2 → TiCl(OH)2 + Cl⁺ + 2 e⁻", "eV": {"ωB97M-V": 16.85, "PBE0-D3(BJ)": 16.99, "r²SCAN-D4": 17.38, "B2GP-PLYP-D3(BJ)": 16.99, "CCSD(T)": 16.99}, "agreement": "They agree on its sign, and span 0.53 eV (3% of ωB97M-V's).", "of_which_eV": {"zero-point": -0.06, "spin–orbit": -0.01}, "dissociation_energy_of_TiCl2(OH)2⁺_into_these_in_ωB97M-V_eV": 6.31}, {"dissociative attachment": "e⁻ + TiCl2(OH)2 → TiCl(OH)2⁻ + Cl", "eV": {"ωB97M-V": 3.19, "PBE0-D3(BJ)": 3.36, "r²SCAN-D4": 3.81, "B2GP-PLYP-D3(BJ)": 3.52, "CCSD(T)": 3.54}, "agreement": "They agree on its sign, and span 0.62 eV (19% of ωB97M-V's).", "of_which_eV": {"zero-point": -0.1, "spin–orbit": -0.04}, "dissociation_energy_of_TiCl2(OH)2⁻_into_these_in_ωB97M-V_eV": 5.21}, {"dissociative attachment": "e⁻ + TiCl2(OH)2 → TiCl(OH)2 + Cl⁻", "eV": {"ωB97M-V": 0.28, "PBE0-D3(BJ)": 0.49, "r²SCAN-D4": 0.79, "B2GP-PLYP-D3(BJ)": 0.6, "CCSD(T)": 0.56}, "agreement": "They agree on its sign, and span 0.51 eV (182% of ωB97M-V's).", "of_which_eV": {"zero-point": -0.06, "spin–orbit": 0.0}, "dissociation_energy_of_TiCl2(OH)2⁻_into_these_in_ωB97M-V_eV": 2.3}, {"ion pair": "e⁻ + TiCl2(OH)2 → TiCl(OH)2⁺ + Cl⁻ + e⁻", "eV": {"ωB97M-V": 8.38, "PBE0-D3(BJ)": 8.44, "r²SCAN-D4": 8.47, "B2GP-PLYP-D3(BJ)": 8.45, "CCSD(T)": 8.49}, "agreement": "They agree on its sign, and span 0.11 eV (1% of ωB97M-V's).", "of_which_eV": {"zero-point": -0.03, "spin–orbit": 0.0}}]}, {"parts": [{"species": "TiCl2(OH)", "name": "dichloro(hydroxo)titanium", "spins": {"TiCl2(OH)": "doublet", "TiCl2(OH)⁺": "singlet", "TiCl2(OH)⁻": "triplet"}, "in_ωB97M-V_eV": {"adiabatic ionisation energy": 8.68, "adiabatic electron affinity": 1.45}}, {"species": "OH", "name": "hydroxyl radical", "spins": {"OH": "doublet", "OH⁺": "triplet", "OH⁻": "singlet"}, "in_ωB97M-V_eV": {"adiabatic ionisation energy": 12.98, "adiabatic electron affinity": 1.7}}], "thresholds": [{"bond dissociation energy at 0 K": "TiCl2(OH)2 → TiCl2(OH) + OH", "eV": {"ωB97M-V": 4.21, "PBE0-D3(BJ)": 4.27, "r²SCAN-D4": 4.59, "B2GP-PLYP-D3(BJ)": 4.47, "CCSD(T)": 4.51}, "agreement": "They agree on its sign, and span 0.38 eV (9% of ωB97M-V's).", "of_which_eV": {"zero-point": -0.13, "spin–orbit": 0.0}}, {"dissociative ionisation": "e⁻ + TiCl2(OH)2 → TiCl2(OH)⁺ + OH + 2 e⁻", "eV": {"ωB97M-V": 12.88, "PBE0-D3(BJ)": 12.76, "r²SCAN-D4": 12.8, "B2GP-PLYP-D3(BJ)": 12.83, "CCSD(T)": 12.96}, "agreement": "They agree on its sign, and span 0.20 eV (2% of ωB97M-V's).", "of_which_eV": {"zero-point": -0.11, "spin–orbit": 0.0}, "dissociation_energy_of_TiCl2(OH)2⁺_into_these_in_ωB97M-V_eV": 2.34}, {"dissociative ionisation": "e⁻ + TiCl2(OH)2 → TiCl2(OH) + OH⁺ + 2 e⁻", "eV": {"ωB97M-V": 17.18, "PBE0-D3(BJ)": 17.22, "r²SCAN-D4": 17.58, "B2GP-PLYP-D3(BJ)": 17.4, "CCSD(T)": 17.44}, "agreement": "They agree on its sign, and span 0.40 eV (2% of ωB97M-V's).", "of_which_eV": {"zero-point": -0.17, "spin–orbit": 0.0}, "dissociation_energy_of_TiCl2(OH)2⁺_into_these_in_ωB97M-V_eV": 6.64}, {"dissociative attachment": "e⁻ + TiCl2(OH)2 → TiCl2(OH)⁻ + OH", "eV": {"ωB97M-V": 2.75, "PBE0-D3(BJ)": 2.91, "r²SCAN-D4": 3.39, "B2GP-PLYP-D3(BJ)": 3.15, "CCSD(T)": 3.23}, "agreement": "They agree on its sign, and span 0.64 eV (23% of ωB97M-V's).", "of_which_eV": {"zero-point": -0.18, "spin–orbit": 0.0}, "dissociation_energy_of_TiCl2(OH)2⁻_into_these_in_ωB97M-V_eV": 4.77}, {"dissociative attachment": "e⁻ + TiCl2(OH)2 → TiCl2(OH) + OH⁻", "eV": {"ωB97M-V": 2.5, "PBE0-D3(BJ)": 2.69, "r²SCAN-D4": 2.98, "B2GP-PLYP-D3(BJ)": 2.73, "CCSD(T)": 2.73}, "agreement": "They agree on its sign, and span 0.48 eV (19% of ωB97M-V's).", "of_which_eV": {"zero-point": -0.13, "spin–orbit": 0.0}, "dissociation_energy_of_TiCl2(OH)2⁻_into_these_in_ωB97M-V_eV": 4.52}, {"ion pair": "e⁻ + TiCl2(OH)2 → TiCl2(OH)⁺ + OH⁻ + e⁻", "eV": {"ωB97M-V": 11.18, "PBE0-D3(BJ)": 11.19, "r²SCAN-D4": 11.18, "B2GP-PLYP-D3(BJ)": 11.09, "CCSD(T)": 11.18}, "agreement": "They agree on its sign, and span 0.10 eV (1% of ωB97M-V's).", "of_which_eV": {"zero-point": -0.1, "spin–orbit": 0.0}}]}], "notes": ["In ωB97M-V the lowest dissociative ionisation here is e⁻ + TiCl2(OH)2 → TiCl(OH)2⁺ + Cl + 2 e⁻, at 11.96 eV. It's the lowest in the other methods too.", "In ωB97M-V the lowest dissociative attachment here is e⁻ + TiCl2(OH)2 → TiCl(OH)2 + Cl⁻, at 0.28 eV. It's the lowest in the other methods too."]}, "structures": [{"species": "TiCl2(OH)2", "spin": "singlet", "in_ωB97X-D3(BJ)": {"parts": [{"part": "Ti", "count": 1, "Hirshfeld_charge_e": 0.57}, {"part": "Cl", "count": 2, "distances_Å": {"Ti–Cl": 2.197}, "Hirshfeld_charge_e": -0.17}, {"part": "OH", "count": 2, "distances_Å": {"Ti–O": 1.768}, "Hirshfeld_charge_e": -0.11}], "angles_degrees": {"Cl–Ti–Cl": [109], "Cl–Ti–O": [109, 110], "O–Ti–O": [109]}, "zero_point_energy_eV": 0.771, "harmonic_wavenumbers_cm⁻¹": "118 123 162 168 198 203 278 328 411 460 503 804 831 3917 3935", "atoms_Å": "Ti 0.000 0.000 0.000; Cl -2.045 -0.036 -0.804; Cl 0.101 1.463 1.637; O 0.461 -1.605 0.579; H 1.159 -2.221 0.344; O 1.112 0.487 -1.275; H 1.284 1.223 -1.865"}}, {"species": "TiCl2(OH)2⁺", "spin": "doublet", "⟨S²⟩_in_ωB97M-V": 0.76, "starts_relaxed": {"by the learned potential": 28, "by DFT": 8}, "in_ωB97X-D3(BJ)": {"parts": [{"part": "Ti", "count": 1, "Hirshfeld_charge_e": 0.76, "Hirshfeld_spin": -0.01}, {"part": "Cl", "count": 2, "distances_Å": {"Ti–Cl": 2.274}, "Hirshfeld_charge_e": 0.13, "Hirshfeld_spin": 0.5}, {"part": "OH", "count": 2, "distances_Å": {"Ti–O": 1.713}, "Hirshfeld_charge_e": -0.01, "Hirshfeld_spin": 0.0}], "angles_degrees": {"Cl–Ti–Cl": [71], "Cl–Ti–O": [115], "O–Ti–O": [117]}, "zero_point_energy_eV": 0.779, "harmonic_wavenumbers_cm⁻¹": "114 117 144 180 217 220 324 404 415 438 458 898 935 3846 3858", "atoms_Å": "Ti 0.000 0.000 0.000; Cl -2.269 -0.010 0.155; Cl -0.590 0.230 2.184; O 0.714 -1.502 -0.412; H 1.277 -2.180 -0.806; O 0.676 1.396 -0.727; H 1.225 1.987 -1.258"}}, {"species": "TiCl2(OH)2⁻", "spin": "doublet", "⟨S²⟩_in_ωB97M-V": 0.75, "starts_relaxed": {"by the learned potential": 28, "by DFT": 9}, "in_ωB97X-D3(BJ)": {"parts": [{"part": "Ti", "count": 1, "Hirshfeld_charge_e": 0.35, "Hirshfeld_spin": 0.9}, {"part": "Cl", "count": 2, "distances_Å": {"Ti–Cl": 2.355}, "Hirshfeld_charge_e": -0.4, "Hirshfeld_spin": 0.04}, {"part": "OH", "count": 2, "distances_Å": {"Ti–O": 1.865}, "Hirshfeld_charge_e": -0.27, "Hirshfeld_spin": 0.01}], "angles_degrees": {"Cl–Ti–Cl": [105], "Cl–Ti–O": [108], "O–Ti–O": [118]}, "zero_point_energy_eV": 0.752, "harmonic_wavenumbers_cm⁻¹": "87 90 130 135 178 248 310 340 389 528 549 644 686 3905 3907", "atoms_Å": "Ti 0.000 0.000 0.000; Cl -1.528 -1.483 1.006; Cl 0.118 -0.659 -2.258; O 1.673 -0.272 0.776; H 2.097 -1.133 0.774; O -0.721 1.718 0.071; H -1.579 1.922 -0.309"}}], "notes_on_the_results": {"doubts": ["ωB97M-V is 0.47 eV from CCSD(T) for e⁻ + TiCl2(OH)2 → TiCl2(OH)⁻ + OH, so the main value is unsure.", "CCSD(T) is unsure, since its triples move it by 0.79 eV for e⁻ + TiCl2(OH)2 → TiCl2(OH)⁻ + OH (and over 0.6 eV for the anion's vertical detachment energy and 4 more thresholds).", "The singlet of TiCl(OH)2⁻ lies too close to its triplet to be sure of its spin.", "TiCl2(OH)⁻ keeps 1 imaginary mode, of up to 96i cm⁻¹, which pushing the atoms that way didn't remove."]}, "run_times": ["ωB97X-D3(BJ) relaxations of a neutral species, with its vibrations, and its single points in four functionals and with spin–orbit coupling, and its ions at that structure, its Hartree–Fock orbitals and its dipole in small fields, in PySCF, 5 runs (1 to 7 atoms): 20 to 733 s each on 4 vCPUs (AMD EPYC).", "CCSD(T) in a quadruple-zeta basis, in PySCF, 18 runs (5 to 7 atoms): 90 to 1,548 s each on 16 vCPUs (AMD EPYC, Intel Xeon).", "search over the ions' shapes, conformers and spins, with the learned potential OrbMol-v2, 3 runs (5 to 7 atoms): 32 to 65 s each on 4 vCPUs (AMD EPYC, Intel Xeon).", "ωB97X-D3(BJ) relaxations of a cation, with its vibrations, and its single points in four functionals and with spin–orbit coupling, in PySCF, 5 runs (1 to 7 atoms): 14 to 1,565 s each on 4 vCPUs (AMD EPYC).", "ωB97X-D3(BJ) relaxations of an anion, with its vibrations, and its single points in four functionals and with spin–orbit coupling, in PySCF, 5 runs (1 to 7 atoms): 13 to 1,697 s each on 4 vCPUs (AMD EPYC).", "CCSD(T) in a quadruple-zeta basis, in PySCF, 6 runs (1 to 2 atoms): 6 to 10 s each on 4 vCPUs (AMD EPYC)."]}